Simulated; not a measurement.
{"formula": "Mn4Ga2CN", "space_group": "P-3m1", "property": "magnetic ground state among collinear orders", "method": {"name": "r²SCAN", "program": "dft", "known_error": "On metals of V to Ni other than oxides and halides in our tests, it told rightly whether a magnet has a net moment or is an antiferromagnet in 82 of 96, made strong magnets' net moments 14% too large on average, and gave moments to 13 of 22 that have no magnetic order. Its competing phases and elements may have used any of our builds. Put on one zero, their energies agreed within 0.13 meV per atom in nine of ten, but about one magnetic run in fifty ended in another state."}, "notes": ["The moments are spins alone, and a site's is that within a sphere whose radius is about 0.4 of its atom's shortest bond.", "A label such as Mn1 counts that element's sites, in the structure's order.", "Plain r²SCAN's moments in the antiferromagnetic metals that we tested were about right where the measured ones are large, but 1 to 2 μB too high where those are about 2 μB or less. Plain r²SCAN also gives moments, small or large, to many metals that have no magnetic order.", "r²SCAN's large moments on Mn made several metals' volumes over 5% too large in our tests."], "caution": "Some of these results are doubtful; see the notes after them.", "values": {"magnetic_order": "antiferromagnetic", "kind_of_order_is_decided_in_this_method": true, "net_moment_μB_per_formula_unit": 0.0, "site_moments_μB": {"Mn1": [2.48, -2.48], "Mn2": [3.09, -3.09], "C": [0.29, -0.29]}, "list_of_orders": [{"order": "the ground state's order (spins opposed in none of the Mn1–Mn1 pairs at 2.72 Å, all of the Mn2–Mn2 pairs at 2.85 Å, none at 2.89 Å, all at 4.06 Å and all of the Mn1–Mn2 pairs at 4.11 Å)", "energy_meV_per_magnetic_atom": -48}, {"order": "spins opposed in none of the Mn1–Mn1 pairs at 2.72 Å, all of the Mn2–Mn2 pairs at 2.85 Å, none at 2.89 Å, all at 4.06 Å and half of the Mn1–Mn2 pairs at 4.11 Å", "energy_meV_per_magnetic_atom": -35}, {"order": "spins opposed in 1/3 of the Mn1–Mn1 pairs at 2.72 Å, 2/3 of the Mn2–Mn2 pairs at 2.85 Å, 2/3 at 2.89 Å, none at 4.06 Å and none of the Mn1–Mn2 pairs at 4.11 Å", "energy_meV_per_magnetic_atom": -31}, {"order": "parallel spins", "energy_meV_per_magnetic_atom": 0}]}, "structure": {"cell": {"a": 2.954, "c": 12.454}, "sites": [["Mn", "2d", "1/3", "2/3", 0.0839], ["Mn", "2d", "1/3", "2/3", 0.4125], ["Ga", "2d", "1/3", "2/3", 0.7523], ["C", "1a", 0, 0, 0], ["N", "1b", 0, 0, 0.5]], "relaxed_in": "r²SCAN", "starting_structure": "a calculated one from the Open Quantum Materials Database"}, "ground_state": {"method": "r²SCAN", "program": "dft", "energy_above_hull_meV_per_atom": 41}, "notes_on_the_results": {"notes": ["By their coarse meshes of k-points, the list's energies can be several meV off.", "Spins are parallel out to 2.70 Å, and opposed in all of the Mn2–Mn2 pairs at 2.77 Å and in none of the Mn1–Mn1 pairs at 2.95 Å. The pairs that N bridges at over 140° are Mn–N–Mn at 4.05 Å (180°), all opposed.", "This is the lowest state found from 24 collinear starts. The list's distances and energies, per Mn, are from rougher runs with fewer k-points, on the structure relaxed from parallel spins. With the two compared states relaxed and with the full k-points, this state lies 75 meV per Mn below parallel spins. The list leaves out further states, from −30 up."]}}